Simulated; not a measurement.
{"material": "Li(110) on CoSi₂(111) (fluorite structure)", "family": "metal films on ceramics with which they would react", "design": {"metal": "Li(110)", "substrate": "CoSi2(111)"}, "interface": "Li(110) on CoSi₂(111) (fluorite structure)", "metal_structure": "bcc", "model": "A clean film on a clean face, at 0 K. It is strained to a common cell with at least six of its atoms to a layer, and never to a smaller one or a multiple of that, even where the two lattices match, so it usually meets the face at many different sites. The work of adhesion is the work to part them, or twice the metal's surface energy if that is less. The contact angle follows from it by the Young–Dupré equation.", "method": "r²SCAN+rVV10 with PAW at 450 eV, in the DFT code. The learned potential PET-MAD searched for the face's reconstruction and the film's placing, and DFT relaxed the lowest that it found, with the ceramic's lower half held and the film's outer layers rigid. There is no dipole correction. Each material's crystal and surface energy, and an insulator's band edges, were calculated once beforehand, and aren't among this design's timed runs.", "check_against_measurements": {"summary": "This method failed its check. On 45 pairs that would react, changes in the work of adhesion were 1.3 J/m² from those of liquid drops, mostly read at second hand, where 0.45 was allowed and predicting none gives 0.94. Under half of the large changes had the right sign. The drops' works were divided by 0.78, for temperature. A real drop lies on the products of its reaction, while this film lies on the unreacted crystal. The angle was not scored, and the height and any barrier are unchecked.", "properties": {}}, "caution": "Some of these results are doubtful; see the notes after them.", "work_of_adhesion_J_per_m2": 1.1, "work_to_part_J_per_m2": 2.56, "work_to_part_before_sides_relax_J_per_m2": 2.89, "work_to_part_by_PET_MAD_J_per_m2": 2.05, "given_back_as_sides_relax_J_per_m2": {"film": 0.27, "ceramic": 0.06}, "contact_angle_degrees": 0, "metal_surface_energy_J_per_m2": 0.55, "ceramic_surface_energy_mean_of_both_faces_J_per_m2": 1.98, "first_layer_above_highest_ceramic_atom_angstrom": 1.63, "first_layer_to_nearest_ceramic_atom": {"Li–Si": {"least_angstrom": 2.48, "mean_angstrom": 2.61, "film_atoms": 9, "film_atoms_near_the_least": 9, "near_means_within_angstrom": 0.35}, "Li–Co": {"least_angstrom": 2.58, "mean_angstrom": 2.67, "film_atoms": 9, "film_atoms_near_the_least": 9, "near_means_within_angstrom": 0.35}}, "in_the_top_angstrom_of_a_cell_of_the_bare_face": "1 Si and 1 Co", "area_angstrom2": 73.2, "film_principal_strains": [0.0053, -0.052], "angle_as_laid_between_film_shortest_in_plane_bond_and_face_shortest_repeat_degrees": 13.9, "k_mesh": [4, 3, 1], "crystals": ["CoSi₂ is indexed in Fm-3m, with a = 5.308 Å, as DFT relaxed it. It started from the Crystallography Open Database's entry 1008148, which PET-MAD relaxed first."], "structure_relaxed_by_PET_MAD": {"cell_angstrom": [[-3.753, 6.501, 0.0], [-7.506, -6.501, 0.0], [0.0, 0.0, 27.775]], "elements": ["Si", "Si", "Si", "Si", "Si", "Si", "Co", "Co", "Co", "Co", "Co", "Co", "Si", "Si", "Si", "Si", "Si", "Si", "Si", "Si", "Si", "Si", "Si", "Si", "Co", "Co", "Co", "Co", "Co", "Co", "Si", "Si", "Si", "Si", "Si", "Si", "Si", "Si", "Si", "Si", "Si", "Si", "Co", "Co", "Co", "Co", "Co", "Co", "Si", "Si", "Si", "Si", "Si", "Si", "Li", "Li", "Li", "Li", "Li", "Li", "Li", "Li", "Li", "Li", "Li", "Li", "Li", "Li", "Li", "Li", "Li", "Li", "Li", "Li", "Li", "Li", "Li", "Li", "Li", "Li", "Li", "Li", "Li", "Li", "Li", "Li", "Li", "Li", "Li", "Li"], "positions_angstrom": [[-3.748, 2.173, 5.5], [-9.378, -1.078, 5.5], [-1.872, -1.078, 5.5], [-7.501, -4.328, 5.5], [-5.625, -1.078, 5.5], [-7.501, 2.173, 5.5], [-5.623, 1.09, 6.154], [-3.746, 4.341, 6.154], [-3.746, -2.16, 6.154], [-1.869, 1.09, 6.154], [-7.499, -2.16, 6.154], [-9.376, 1.09, 6.154], [-7.498, 0.007, 6.939], [-5.622, 3.257, 6.939], [-5.622, -3.243, 6.939], [-3.745, 0.007, 6.939], [-9.375, -3.243, 6.939], [-7.498, -6.494, 6.939], [-5.63, 1.084, 8.44], [-3.753, 4.334, 8.44], [-3.753, -2.167, 8.44], [-1.876, 1.084, 8.44], [-7.506, -2.167, 8.44], [-9.383, 1.084, 8.44], [-7.506, 0.0, 9.237], [-5.63, 3.25, 9.237], [-5.63, -3.25, 9.237], [-3.753, 0.0, 9.237], [-1.877, 3.25, 9.237], [0.0, 0.0, 9.237], [-3.751, 2.166, 10.005], [-9.384, -1.078, 10.015], [-1.872, -1.081, 10.004], [-7.505, -4.338, 10.023], [-5.627, -1.08, 10.012], [-7.503, 2.171, 10.007], [-7.505, 0.011, 11.505], [-5.614, 3.244, 11.519], [-5.628, -3.258, 11.506], [-3.743, 0.001, 11.506], [-1.873, 3.246, 11.498], [-3.746, 6.509, 11.535], [-3.719, 2.158, 12.328], [-9.372, -1.08, 12.344], [-1.876, -1.092, 12.31], [-7.508, -4.326, 12.375], [-5.624, -1.073, 12.338], [-7.522, 2.16, 12.335], [-5.623, 1.132, 12.921], [-3.761, 4.342, 12.95], [-3.726, -2.18, 12.908], [-1.874, 1.032, 12.993], [-7.508, -2.152, 12.871], [-9.381, 1.082, 13.0], [-12.85, -1.189, 14.855], [-15.454, 2.481, 14.844], [-15.289, -0.161, 14.369], [-14.51, -3.932, 14.863], [-18.549, -0.11, 14.368], [-16.966, -3.038, 14.328], [-18.777, -5.042, 14.895], [-21.133, -0.88, 14.905], [-13.058, 3.24, 14.224], [-11.152, 0.07, 17.533], [-14.532, 3.775, 17.288], [-13.891, 0.85, 17.089], [-13.678, -2.224, 17.42], [-16.928, 1.386, 17.302], [-16.436, -1.48, 17.087], [-16.317, -4.408, 17.238], [-19.413, -0.631, 17.384], [-19.128, -3.392, 17.298], [-12.372, -1.04, 19.818], [-15.708, 2.571, 19.818], [-15.291, -0.318, 19.818], [-14.874, -3.207, 19.818], [-18.21, 0.404, 19.818], [-17.793, -2.485, 19.818], [-17.376, -5.374, 19.818], [-20.712, -1.762, 19.818], [-12.789, 1.849, 19.818], [-11.121, 0.043, 22.275], [-14.457, 3.655, 22.275], [-14.04, 0.766, 22.275], [-13.623, -2.124, 22.275], [-16.959, 1.488, 22.275], [-16.542, -1.401, 22.275], [-16.125, -4.29, 22.275], [-19.461, -0.679, 22.275], [-19.044, -3.568, 22.275]]}, "structure_relaxed_by_DFT": {"cell_angstrom": [[-3.753, 6.501, 0.0], [-7.506, -6.501, 0.0], [0.0, 0.0, 27.775]], "elements": ["Si", "Si", "Si", "Si", "Si", "Si", "Co", "Co", "Co", "Co", "Co", "Co", "Si", "Si", "Si", "Si", "Si", "Si", "Si", "Si", "Si", "Si", "Si", "Si", "Co", "Co", "Co", "Co", "Co", "Co", "Si", "Si", "Si", "Si", "Si", "Si", "Si", "Si", "Si", "Si", "Si", "Si", "Co", "Co", "Co", "Co", "Co", "Co", "Si", "Si", "Si", "Si", "Si", "Si", "Li", "Li", "Li", "Li", "Li", "Li", "Li", "Li", "Li", "Li", "Li", "Li", "Li", "Li", "Li", "Li", "Li", "Li", "Li", "Li", "Li", "Li", "Li", "Li", "Li", "Li", "Li", "Li", "Li", "Li", "Li", "Li", "Li", "Li", "Li", "Li"], "positions_angstrom": [[-3.748, 2.173, 5.5], [-9.378, -1.078, 5.5], [-1.872, -1.078, 5.5], [-7.501, -4.328, 5.5], [-5.625, -1.078, 5.5], [-7.501, 2.173, 5.5], [-5.623, 1.09, 6.154], [-3.746, 4.341, 6.154], [-3.746, -2.16, 6.154], [-1.869, 1.09, 6.154], [-7.499, -2.16, 6.154], [-9.376, 1.09, 6.154], [-7.498, 0.007, 6.939], [-5.622, 3.257, 6.939], [-5.622, -3.243, 6.939], [-3.745, 0.007, 6.939], [-9.375, -3.243, 6.939], [-7.498, -6.494, 6.939], [-5.63, 1.084, 8.44], [-3.753, 4.334, 8.44], [-3.753, -2.167, 8.44], [-1.876, 1.084, 8.44], [-7.506, -2.167, 8.44], [-9.383, 1.084, 8.44], [-7.506, 0.0, 9.237], [-5.63, 3.25, 9.237], [-5.63, -3.25, 9.237], [-3.753, 0.0, 9.237], [-1.877, 3.25, 9.237], [0.0, 0.0, 9.237], [-3.751, 2.168, 10.012], [-9.385, -1.08, 10.027], [-1.872, -1.082, 10.009], [-7.505, -4.337, 10.037], [-5.627, -1.082, 10.018], [-7.504, 2.169, 10.016], [-7.517, 0.011, 11.493], [-5.624, 3.245, 11.514], [-5.635, -3.259, 11.491], [-3.752, 0.006, 11.494], [-1.881, 3.245, 11.489], [-3.75, 6.505, 11.521], [-3.722, 2.163, 12.353], [-9.377, -1.088, 12.377], [-1.887, -1.085, 12.33], [-7.506, -4.321, 12.402], [-5.623, -1.07, 12.349], [-7.54, 2.153, 12.366], [-5.627, 1.133, 12.91], [-3.772, 4.344, 12.964], [-3.73, -2.184, 12.899], [-1.869, 1.04, 12.977], [-7.501, -2.147, 12.852], [-9.395, 1.067, 12.996], [-12.84, -1.187, 14.889], [-15.456, 2.492, 14.881], [-15.237, -0.13, 14.334], [-14.489, -3.913, 14.874], [-18.556, -0.096, 14.358], [-16.96, -3.082, 14.286], [-18.794, -5.059, 14.899], [-21.119, -0.887, 14.934], [-13.056, 3.242, 14.175], [-11.147, 0.064, 17.504], [-14.53, 3.772, 17.297], [-13.931, 0.831, 17.147], [-13.684, -2.209, 17.401], [-16.944, 1.419, 17.337], [-16.483, -1.439, 17.019], [-16.262, -4.401, 17.238], [-19.429, -0.652, 17.388], [-19.127, -3.444, 17.284], [-12.378, -1.044, 19.813], [-15.714, 2.568, 19.813], [-15.297, -0.322, 19.813], [-14.88, -3.211, 19.813], [-18.216, 0.401, 19.813], [-17.799, -2.489, 19.813], [-17.382, -5.378, 19.813], [-20.718, -1.766, 19.813], [-12.795, 1.845, 19.813], [-11.127, 0.04, 22.269], [-14.463, 3.651, 22.269], [-14.046, 0.762, 22.269], [-13.629, -2.127, 22.269], [-16.965, 1.484, 22.269], [-16.548, -1.405, 22.269], [-16.131, -4.294, 22.269], [-19.467, -0.683, 22.269], [-19.05, -3.572, 22.269]]}, "work_of_adhesion_is_capped": "The calculated work to part is larger than the metal's own work of cohesion, so the work of adhesion is the latter. The work to part is the interface's, and a margin of under about 0.1 J/m² doesn't settle which would break first.", "notes_on_the_results": {"warnings": ["The first layer's atoms have moved sideways against one another by 0.9 Å in rms, so that layer has turned or rearranged under the rest of the film, and the results are for that structure. In PET-MAD this placing takes 2.05 J/m² to part, against a median of 2.04 for all 16.", "By PET-MAD's energies of known phases, these two would react, by 0.15 eV an atom. This is their contact before any new phase has grown."]}, "run_times": ["search of a film's placings with PET-MAD (90 atoms): 66 s on 16 vCPUs (AMD EPYC).", "r²SCAN+rVV10 relaxation of a slab, 5 runs (36 to 90 atoms): 17 to 406 s each on 16 vCPUs (AMD EPYC, Intel Xeon)."]}